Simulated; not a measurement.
{"formula": "Ag2Sc2HfS6", "space_group": "P-31m", "property": "Seebeck coefficient against doping and temperature", "of": {"carriers": "electrons"}, "method": {"name": "Boltzmann equation at a constant relaxation time, on r²SCAN's bands with spin–orbit coupling", "program": "The DFT code and BoltzTraP2 26.3.1", "known_error": "In our only tests with gaps over 1 eV in r²SCAN, on three oxides and TiCoSb, whose gaps reach 2.2 eV, it fell short of all 14 measured coefficients, typically by a third."}, "notes": ["BoltzTraP2 interpolated the bands from 571 k-points that symmetry leaves distinct, and misses further points near the edges by about 1 meV.", "Each mass is that of one parabolic band with as many electrons and the same conductivity or Seebeck coefficient. Those are of the electrons alone, and count the undoped crystal's own among them.", "The values without an axis are for grains of all orientations side by side.", "While one sign of carrier conducts, the coefficient depends on how the relaxation time changes with energy, and not on its length. The second set of values has scattering in proportion to the density of states, which in doped crystals missed measurements by more, nearly always falling short, and sometimes had the wrong sign.", "The highest power factor is sought among the dopings of 10¹⁷ to 10²¹ per cm³ that give the coefficient the carriers' own sign, and leave the Fermi level within 0.5 eV of the gap.", "Doping only moves the Fermi level in the static crystal's bands, which is crude at 10²¹ per cm³. Phonon drag and polarons are left out, and whether the crystal can be so doped or so heated isn't calculated.", "The remaining notes are on the crystal's structure and ground state.", "r²SCAN puts Cu's and Ag's filled d levels too high, so such a compound's gap is typically 0.6 to 1.1 eV too narrow, and can close."], "caution": "Some of these results are doubtful; see the notes after them.", "structure": {"cell": {"a": 6.383, "c": 6.392}, "sites": [["Ag", "2c", "1/3", "2/3", 0], ["Sc", "2d", "1/3", "2/3", 0.5], ["Hf", "1b", 0, 0, 0.5], ["S", "6k", 0.3284, 0, 0.2735]], "relaxed_in": "r²SCAN", "starting_structure": "a calculated one from the Alexandria database"}, "values": {"net_doping_per_cm3": [1e+18, 1e+19, 1e+20, 1e+21], "seebeck_coefficient_microvolt_per_K": {"300 K": [-554, -357, -175, -52], "600 K": [-651, -454, -261, -99], "900 K": [-671, -509, -314, -138]}, "seebeck_coefficient_with_scattering_by_density_of_states_microvolt_per_K": {"300 K": [-490, -294, -120, -32], "600 K": [-589, -391, -202, -60], "900 K": [-621, -448, -255, -90]}, "seebeck_coefficient_by_axis_microvolt_per_K": {"a": {"300 K": [-556, -359, -177, -54], "600 K": [-655, -457, -264, -104], "900 K": [-690, -515, -320, -145]}, "c": {"300 K": [-548, -352, -169, -45], "600 K": [-640, -442, -249, -78], "900 K": [-603, -486, -290, -104]}}, "conductivity_over_relaxation_time_1e18_per_ohm_m_s": {"300 K": [0.043, 0.43, 4.1, 32], "600 K": [0.038, 0.38, 3.7, 31], "900 K": [0.035, 0.34, 3.3, 29]}, "conductivity_over_relaxation_time_by_axis_1e18_per_ohm_m_s": {"a": {"300 K": [0.049, 0.49, 4.8, 38], "600 K": [0.044, 0.44, 4.3, 37], "900 K": [0.041, 0.4, 3.9, 36]}, "c": {"300 K": [0.031, 0.31, 2.9, 21], "600 K": [0.026, 0.25, 2.5, 19], "900 K": [0.023, 0.21, 2.1, 16]}}, "undoped_seebeck_coefficient_microvolt_per_K": {"600 K": 118, "900 K": 108}, "undoped_seebeck_coefficient_with_scattering_by_density_of_states_microvolt_per_K": {"600 K": -117, "900 K": -24}, "undoped_seebeck_coefficient_by_axis_microvolt_per_K": {"a": {"600 K": -163, "900 K": -100}, "c": {"600 K": 579, "900 K": 463}}, "undoped_conductivity_over_relaxation_time_1e18_per_ohm_m_s": {"600 K": 9.6e-05, "900 K": 0.0097}, "undoped_conductivity_over_relaxation_time_by_axis_1e18_per_ohm_m_s": {"a": {"600 K": 8.9e-05, "900 K": 0.0092}, "c": {"600 K": 0.00011, "900 K": 0.011}}, "undoped_carriers_of_each_sign_per_cm3": {"600 K": 1200000000000000.0, "900 K": 1.3e+17}, "fermi_level_above_the_conduction_band_bottom_eV": {"300 K": [-0.1, -0.04, 0.03, 0.19], "600 K": [-0.26, -0.14, -0.02, 0.18], "900 K": [-0.45, -0.27, -0.08, 0.15]}, "conductivity_mass_in_electron_masses": {"300 K": [0.65, 0.65, 0.68, 0.87], "600 K": [0.75, 0.75, 0.77, 0.91], "900 K": [0.83, 0.84, 0.85, 0.97]}, "seebeck_mass_in_electron_masses": {"300 K": [1.6, 1.6, 1.7, 1.7], "600 K": [1.7, 1.7, 1.7, 1.8], "900 K": [1.7, 1.7, 1.8, 1.8]}, "highest_power_factor_over_relaxation_time_1e10_W_per_m_K2_s": {"300 K": 13, "600 K": 34, "900 K": 56}, "doping_at_that_power_factor_per_cm3": {"300 K": 2e+20, "600 K": 4e+20, "900 K": 8e+20}, "seebeck_coefficient_at_that_power_factor_microvolt_per_K": {"300 K": -127, "600 K": -148, "900 K": -153}, "gap_of_these_bands_eV": 1.24}, "ground_state": {"method": "r²SCAN", "program": "dft", "energy_above_hull_meV_per_atom": 20, "magnetic_order": "none"}, "notes_on_the_results": {"notes": ["The undoped crystal's own electrons and holes change the coefficient by 10 μV/K or more up to 10¹⁸ per cm³ at 900 K, and the second set's often at heavier doping and lower temperature too. Those values hang on the gap, and on giving electrons and holes the same relaxation time. r²SCAN usually makes a gap too narrow. HSE06 gives these bands a gap of 1.82 eV.", "The bands have a gap of 1.24 eV, against a gap of 1.26 eV without spin–orbit coupling.", "Within 0.3 eV of their bottom, the conduction bands have minima at L (one valley), at L (2 valleys) and at a point near k = (0.67, −0.33, 0.43) (2 valleys, 0.19 eV higher). Here k is in the reciprocal axes of the conventional cell. Valleys with a barrier of under 15 meV between them count as one.", "The undoped values hang on the gap, and the coefficient above all on the assumption that electrons and holes have the same relaxation time. At 600 and 900 K the two sets disagree even in its sign, so the bands alone don't settle it. At 600 K they hold only for a perfect crystal, since a real one's defects can outnumber so few carriers. At 600 K the coefficient can be tens of μV/K off, since the sums count no state over 18 kT from the Fermi level. At 300 K the gap is too wide for the sums to give them.", "The remaining notes are on the crystal's structure and ground state.", "The crystal's relaxation began in space group C2/m with 11 atoms in the primitive cell, and ended within 0.03 Å of the higher symmetry of space group P-31m."]}, "run_times": {"this_property": ["r²SCAN+SOC single point with band energies, 3 runs (11 atoms, 36 k-points): from 16 s (bands at 55 k-points) to 79 s (bands at 258 k-points) on 16 vCPUs, summing to 2.2 min.", "BoltzTraP2, band interpolation and Boltzmann transport (11 atoms, 8 bands, 571 irreducible k-points): 7 s on 4 vCPUs (AMD EPYC).", "BoltzTraP2, band interpolation and search for valleys (11 atoms, 8 bands, 571 irreducible k-points): 5 s on 4 vCPUs (AMD EPYC).", "Together these used 36 vCPU-minutes."]}}